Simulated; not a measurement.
{"formula": "Ca3Th2PuN6", "space_group": "C2/m", "property": "effective masses", "method": {"name": "r²SCAN without spin–orbit coupling or phonons, as the bare bands' conductivity masses, averaged over each edge's carriers at 300 K", "program": "The DFT code and BoltzTraP2 26.3.1", "known_error": "We have no test on magnets or on bands as narrow as its electrons', whose masses depend strongly on the functional, and whose real carriers often hop as small polarons."}, "notes": ["A carrier's mass is the harmonic mean over directions.", "The distance to the next band is the least at one k-point, among the states within 0.1 eV of the edge.", "The masses are averaged over magnetic domains.", "The moments are held in their order, which a real crystal may have lost at 300 K. Another order, even of nearly the same energy, can halve or double a heavy mass.", "In reality an actinide's 5f bands are much changed by spin–orbit coupling and by correlation, which are left out, so the figures for any edge that is made of them are only a rough guide.", "The remaining notes are on the crystal's structure and ground state.", "A partly filled 5f shell has several states in r²SCAN, and a calculation can end in one that is up to 0.1 eV per atom above the lowest, with another gap and another ranking of the magnetic orders.", "r²SCAN puts the filled 5f levels of plutonium too high and the empty ones too low, so the real gap may be much wider than r²SCAN's.", "With spin–orbit coupling a gap in r²SCAN is usually too narrow, so it needn't be nearer the real one than the gap without.", "r²SCAN can choose the wrong magnetic order, or give one to a crystal that really has none."], "caution": "Some of these results are doubtful; see the notes after them.", "values": {"electron_mass_mₑ": 8.7, "electron_masses_by_direction_mₑ": {"at 8° from the normal to the bc plane": 5.7, "along b": 9.4, "at 8° from c": 16}, "electron_density_of_states_mass_mₑ": 8.5, "effective_density_of_conduction_states_at_300_K_per_cm3": 6.2e+20, "distance_to_the_next_conduction_band_of_its_spin_eV": 0.06, "hole_mass_mₑ": 2.3, "hole_masses_by_direction_mₑ": {"at 2° from a": 1.4, "along b": 2.7, "at 2° from the normal to the ab plane": 4.2}, "hole_density_of_states_mass_mₑ": 2.9, "effective_density_of_valence_states_at_300_K_per_cm3": 1.3e+20, "distance_to_the_next_valence_band_of_its_spin_eV": 0.02}, "structure": {"cell": {"a": 6.249, "b": 10.845, "c": 6.131, "beta": 109.87}, "sites": [["Ca", "2a", 0, 0, 0], ["Ca", "4g", 0, 0.3379, 0], ["Th", "4h", 0, 0.1661, 0.5], ["Pu", "2d", 0, 0.5, 0.5], ["N", "4i", 0.247, 0, 0.7257], ["N", "8j", 0.2345, 0.3386, 0.722]], "relaxed_in": "r²SCAN", "starting_structure": "a calculated one from the Alexandria database"}, "ground_state": {"method": "r²SCAN", "program": "dft", "energy_above_hull_meV_per_atom": 21, "magnetic_order": "antiferromagnetic", "kind_of_order_is_decided_in_this_method": false}, "notes_on_the_results": {"notes": ["HSE06 puts a band edge in another valley, so the masses may differ from these.", "The gap of these bands, 0.99 eV, is well under HSE06's, 1.94, so their edges may be other states than the real ones, or have other shapes.", "The magnetic cell is twice as large as the crystal's primitive cell. That folds the bands, so the next band can be the same one, brought from another wavevector.", "The remaining notes are on the crystal's structure and ground state.", "The ground state's moments on plutonium are the spins alone, without the orbital moments that spin–orbit coupling brings. The real moments on plutonium, and their order, may be quite different, or they may vanish.", "The magnetic order is undecided, since the lowest states are too close to rank with confidence.", "The gap depends on the order: in r²SCAN and on the same k-points, another state, with a net moment of 4.0 μB per formula unit, has a gap that is 0.22 eV narrower."]}, "run_times": {"this_property": ["r²SCAN single point with band energies, 5 runs (24 atoms, 108 k-points, spin-polarised): from 3.2 min (bands at 268 k-points) to 5.7 min (bands at 286 k-points) on 16 vCPUs (Intel Xeon), summing to 22 min.", "BoltzTraP2, band interpolation and Boltzmann transport (24 atoms, 16 bands, 585 irreducible k-points): 12 s on 4 vCPUs (Intel Xeon).", "Together these used 5.9 vCPU-hours."]}}